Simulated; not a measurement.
{"formula": "BaSrPtO3", "space_group": "C2/m", "property": "effective masses", "method": {"name": "r²SCAN without spin–orbit coupling or phonons, as the bare bands' conductivity masses, averaged over each edge's carriers at 300 K", "program": "The DFT code and BoltzTraP2 26.3.1"}, "notes": ["A carrier's mass is the harmonic mean over directions.", "The distance to the next band is the least at one k-point, among the states within 0.1 eV of the edge.", "Spin–orbit coupling on its heavy atoms can change the masses markedly.", "Coordinates of k are in the reciprocal axes of the conventional cell."], "caution": "Some of these results are doubtful; see the notes after them.", "structure": {"cell": {"a": 13.577, "b": 4.006, "c": 7.556, "beta": 106.12}, "sites": [["Ba", "4i", 0.1444, 0, 0.0743], ["Sr", "4i", 0.148, 0, 0.5717], ["Pt", "4i", 0.4995, 0, 0.7456], ["O", "4i", 0.0007, 0, 0.712], ["O", "4i", 0.3406, 0, 0.6602], ["O", "4i", 0.3425, 0, 0.1814]], "relaxed_in": "r²SCAN", "starting_structure": "a calculated one from the Alexandria database"}, "values": {"electron_mass_mₑ": 0.43, "electron_masses_by_direction_mₑ": {"along b": 0.15, "at 5° from the normal to the bc plane": 10, "at 5° from c": 22}, "electron_density_of_states_mass_mₑ": 2.2, "effective_density_of_conduction_states_at_300_K_per_cm3": 8.1e+19, "conduction_bottom_at": "zone-boundary point k = (1, 0, 0)", "distance_to_the_next_conduction_band_eV": 0.07, "hole_mass_mₑ": 2.0, "hole_masses_by_direction_mₑ": {"along b": 0.85, "along c": 3.5, "normal to the bc plane": 32}, "hole_density_of_states_mass_mₑ": 3.9, "effective_density_of_valence_states_at_300_K_per_cm3": 2e+20, "valence_top_at": "zone-boundary point k = (0.5, 0.5, 0)", "distance_to_the_next_valence_band_eV": 0.15}, "ground_state": {"method": "r²SCAN", "program": "dft", "energy_above_hull_meV_per_atom": 6, "magnetic_order": "none"}, "notes_on_the_results": {"notes": ["HSE06 puts the conduction bottom at zone-boundary point k = (0.5, 0.5, 0), so the electrons' masses may differ from these.", "The gap of these bands, 0.88 eV, is well under HSE06's with spin–orbit coupling, 2.01, so a light band's mass is probably too light.", "The remaining notes are on the crystal's structure and ground state.", "In our tests on compounds of Rh, Ir, Pd, Pt or Au with oxygen or a halogen, so narrow a gap in r²SCAN was typically 45 to 65% narrower than HSE06's, which may itself be too wide."], "on_the_method": {"known_error": "These bands' gap is far from HSE06's, which our tests don't cover, and a light band's mass can then be off by a factor of two or more."}}, "run_times": {"this_property": ["r²SCAN single point with band energies, 5 runs (12 atoms, 120 k-points): from 9 s (bands at 82 k-points) to 18 s (bands at 320 k-points) on 16 vCPUs (AMD EPYC), summing to 73 s.", "BoltzTraP2, band interpolation and Boltzmann transport (12 atoms, 6 bands, 581 irreducible k-points): 6 s on 4 vCPUs (Intel Xeon).", "Together these used 20 vCPU-minutes."]}}